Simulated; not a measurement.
{"material": "ZnS₀.₀₆₂₅Se₀.₉₃₇₅/Ge on GaAs(110)", "family": "junctions between semiconductors of different families", "design": {"substrate": "GaAs", "face": "110", "first": "ZnS0.0625Se0.9375", "second": "Ge"}, "junction": "ZnS₀.₀₆₂₅Se₀.₉₃₇₅/Ge on GaAs(110)", "substrate": "GaAs", "face": "110", "method": "VASP. Each layer is strained to the substrate's lattice and relaxed in r²SCAN+rVV10. Its band edges are HSE06's, plus the shift that spin–orbit coupling gives the valence edge in r²SCAN. A superlattice of the two, relaxed in r²SCAN, lines them up. An alloy's conduction edge is the centre of its lowest unfolded valley. Its valence edge comes from the centre of its cell's three top levels, split again by the standard three-band formula, with its parents' calculated splitting under this strain and the cell's own strength of spin–orbit coupling.", "check_against_measurements": {"summary": "Against 14 measured junctions between families, the barrier for holes missed by 0.38 eV on average and by up to 0.75. Ten have germanium or its tin alloy as one side, six of them from one laboratory, and all ten steps came out too large in size. Only two join a III–V to a II–VI, and both came out about 0.2 eV too small. The other two, with silicon and copper chloride, came out 0.6 eV too small, and silicon-rich layers were left out of these rules after that was seen. Ten were measured on (001), where the offset depends on the interface's make-up, and all were calculated on (110). Barriers for electrons missed by 0.34 on average, their changes were no better than predicting none, and the gaps weren't scored.", "properties": {"barrier for holes": {"bar": "missed, with values 0.38 eV off on average against a bar of 0.34, though its error in a change is 0.17 where predicting no change has 0.49", "least_change_taken_as_resolved": "0.65 eV"}}, "failed": {"barrier for electrons": "an error in a change of 0.34 eV, against a bar of 0.17 and 0.33 for predicting no change"}}, "limits": "The atoms are at rest and the interfaces abrupt. Each layer is taken as coherent and uniform, whether or not it could be grown so. This method's gaps are mostly too small, by up to about 0.3 eV in cubic III–V compounds, 0.5 in cubic II–VI ones and 0.9 in ZnO, so it can close a narrow gap that is really open. Real interfaces between families mix and dope each other, which is left out. Against the centre of the top levels in cells of 256 atoms, in r²SCAN without spin–orbit coupling, an alloy's valence edge was mostly within 0.04 eV, but up to 0.12 too low in alloys of very unlike anions, whose highest, partly localised level lay up to 0.18 above it. The small cell also mixes the valleys, so the conduction edge can lie 0.3 eV above the cell's lowest level, and is then uncertain by about 0.1.", "definition": "A barrier is the step in energy that a carrier meets in passing from the first layer into the second, as the mean of the superlattice's two interfaces. For electrons it is the second layer's conduction edge less the first's, and for holes the first layer's valence edge less the second's.", "barriers_eV": {"HSE06": {"electrons": -0.038, "holes": -1.59}, "HSE06 with spin–orbit coupling": {"electrons": -0.038, "holes": -1.577}}, "alignment_as_calculated": "of type I, with both carriers in the second layer, though its smaller barrier is near enough to zero for the method's error to change the type", "first_layer": {"material": "ZnS0.0625Se0.9375", "cell": "one special quasirandom structure of 32 atoms", "unstrained_a_by_Vegards_law_A": 5.63, "mean_strain_in_plane_percent": 0.37, "strain_along_growth_axis_percent": -0.26, "mean_tensile_stress_in_plane_GPa": 0.5, "mean_bond_lengths_A": {"Zn–S": 2.359, "Zn–Se": 2.448}, "band_gap_eV": {"HSE06": 2.434, "HSE06 with spin–orbit coupling": 2.326}, "HSE06_valleys_above_conduction_edge_eV": {"Γ": [0.0], "L": [1.21, 1.21, 1.26, 1.26], "X": [1.38, 1.38, 1.39], "Δ": [1.51, 1.51, 1.52]}, "splitting_of_top_two_valence_bands_from_its_parents_under_this_strain_eV": 0.026, "small_cells_own_highest_level_above_the_valence_edge_eV": 0.0, "structure_before_relaxing": {"cell_A": [[7.992, 0.0, 0.0], [0.0, 11.302, 0.0], [0.0, 0.0, 7.944]], "symbols": ["Zn", "S", "Zn", "Se", "Zn", "Se", "Zn", "Se", "Zn", "Se", "Zn", "Se", "Zn", "Se", "Zn", "Se", "Zn", "Se", "Zn", "Se", "Zn", "Se", "Zn", "Se", "Zn", "Se", "Zn", "Se", "Zn", "Se", "Zn", "Se"], "positions_A": [[0.0, 0.0, 0.993], [0.0, 1.413, 2.979], [1.998, 2.826, 2.979], [1.998, 4.238, 0.993], [0.0, 0.0, 4.965], [0.0, 1.413, 6.951], [1.998, 2.826, 6.951], [1.998, 4.238, 4.965], [0.0, 5.651, 0.993], [0.0, 7.064, 2.979], [1.998, 8.476, 2.979], [1.998, 9.889, 0.993], [0.0, 5.651, 4.965], [0.0, 7.064, 6.951], [1.998, 8.476, 6.951], [1.998, 9.889, 4.965], [3.996, 0.0, 0.993], [3.996, 1.413, 2.979], [5.994, 2.826, 2.979], [5.994, 4.238, 0.993], [3.996, 0.0, 4.965], [3.996, 1.413, 6.951], [5.994, 2.826, 6.951], [5.994, 4.238, 4.965], [3.996, 5.651, 0.993], [3.996, 7.064, 2.979], [5.994, 8.476, 2.979], [5.994, 9.889, 0.993], [3.996, 5.651, 4.965], [3.996, 7.064, 6.951], [5.994, 8.476, 6.951], [5.994, 9.889, 4.965]]}, "structure_after_relaxing": {"cell_A": [[7.992, 0.0, 0.0], [0.0, 11.302, 0.0], [0.0, 0.0, 7.941]], "symbols": ["Zn", "S", "Zn", "Se", "Zn", "Se", "Zn", "Se", "Zn", "Se", "Zn", "Se", "Zn", "Se", "Zn", "Se", "Zn", "Se", "Zn", "Se", "Zn", "Se", "Zn", "Se", "Zn", "Se", "Zn", "Se", "Zn", "Se", "Zn", "Se"], "positions_A": [[0.0, 0.053, 1.056], [0.0, 1.416, 2.978], [1.936, 2.767, 2.978], [1.99, 4.223, 1.006], [-0.0, 0.053, 4.9], [-0.0, 1.41, 6.949], [1.993, 2.823, 6.949], [1.99, 4.223, 4.95], [-0.0, 5.644, 0.994], [0.0, 7.066, 2.978], [1.997, 8.477, 2.978], [1.984, 9.911, 1.001], [0.0, 5.644, 4.962], [-0.0, 7.064, 6.949], [1.988, 8.488, 6.949], [1.984, 9.911, 4.955], [3.996, -0.003, 0.995], [3.996, 1.42, 2.978], [6.055, 2.767, 2.978], [6.002, 4.223, 1.006], [3.996, -0.003, 4.961], [3.996, 1.417, 6.949], [5.998, 2.823, 6.949], [6.002, 4.223, 4.95], [3.996, 5.635, 0.999], [3.996, 7.067, 2.978], [5.994, 8.477, 2.978], [6.008, 9.911, 1.001], [3.996, 5.635, 4.957], [3.996, 7.069, 6.949], [6.004, 8.488, 6.949], [6.008, 9.911, 4.955]]}}, "second_layer": {"material": "Ge", "cell": "four atoms", "unstrained_a_by_Vegards_law_A": 5.65, "mean_strain_in_plane_percent": 0.02, "strain_along_growth_axis_percent": 0.04, "mean_tensile_stress_in_plane_GPa": -0.0, "mean_bond_lengths_A": {"Ge–Ge": 2.447}, "band_gap_eV": {"HSE06": 0.806, "HSE06 with spin–orbit coupling": 0.711}, "HSE06_valleys_above_conduction_edge_eV": {"L": [0.0, 0.0, -0.0, -0.0], "Γ": [0.08], "Δ": [0.24, 0.24, 0.24], "X": [0.44, 0.44, 0.44]}, "r2SCAN_splitting_of_top_two_valence_bands_eV": 0.002, "structure_before_relaxing": {"cell_A": [[3.996, 0.0, 0.0], [0.0, 5.651, 0.0], [0.0, 0.0, 3.995]], "symbols": ["Ge", "Ge", "Ge", "Ge"], "positions_A": [[0.0, 0.0, 0.999], [0.0, 1.413, 2.996], [1.998, 2.826, 2.996], [1.998, 4.238, 0.999]]}, "structure_after_relaxing": {"cell_A": [[3.996, 0.0, 0.0], [0.0, 5.651, 0.0], [0.0, 0.0, 3.997]], "symbols": ["Ge", "Ge", "Ge", "Ge"], "positions_A": [[0.0, 0.0, 0.999], [-0.0, 1.413, 2.998], [1.998, 2.826, 2.998], [1.998, 4.238, 0.999]]}}, "superlattice_before_relaxing": {"cell_A": [[7.992, 0.0, 0.0], [0.0, 11.302, 0.0], [0.0, 0.0, 31.87]], "symbols": ["Zn", "S", "Zn", "Se", "Zn", "Se", "Zn", "Se", "Zn", "Se", "Zn", "Se", "Zn", "Se", "Zn", "Se", "Zn", "Se", "Zn", "Se", "Zn", "Se", "Zn", "Se", "Zn", "Se", "Zn", "Se", "Zn", "Se", "Zn", "Se", "Zn", "S", "Zn", "Se", "Zn", "Se", "Zn", "Se", "Zn", "Se", "Zn", "Se", "Zn", "Se", "Zn", "Se", "Zn", "Se", "Zn", "Se", "Zn", "Se", "Zn", "Se", "Zn", "Se", "Zn", "Se", "Zn", "Se", "Zn", "Se", "Ge", "Ge", "Ge", "Ge", "Ge", "Ge", "Ge", "Ge", "Ge", "Ge", "Ge", "Ge", "Ge", "Ge", "Ge", "Ge", "Ge", "Ge", "Ge", "Ge", "Ge", "Ge", "Ge", "Ge", "Ge", "Ge", "Ge", "Ge", "Ge", "Ge", "Ge", "Ge", "Ge", "Ge", "Ge", "Ge", "Ge", "Ge", "Ge", "Ge", "Ge", "Ge", "Ge", "Ge", "Ge", "Ge", "Ge", "Ge", "Ge", "Ge", "Ge", "Ge", "Ge", "Ge", "Ge", "Ge", "Ge", "Ge", "Ge", "Ge", "Ge", "Ge", "Ge", "Ge"], "positions_A": [[-0.0, 0.053, 1.056], [-0.0, 1.416, 2.978], [1.936, 2.767, 2.978], [1.99, 4.223, 1.006], [-0.0, 0.053, 4.9], [-0.0, 1.41, 6.949], [1.993, 2.823, 6.949], [1.99, 4.223, 4.95], [-0.0, 5.644, 0.994], [-0.0, 7.066, 2.978], [1.997, 8.477, 2.978], [1.984, 9.911, 1.001], [-0.0, 5.644, 4.962], [-0.0, 7.064, 6.949], [1.988, 8.488, 6.949], [1.984, 9.911, 4.955], [3.996, 11.299, 0.995], [3.996, 1.42, 2.978], [6.055, 2.767, 2.978], [6.002, 4.223, 1.006], [3.996, 11.299, 4.961], [3.996, 1.417, 6.949], [5.998, 2.823, 6.949], [6.002, 4.223, 4.95], [3.996, 5.635, 0.999], [3.996, 7.067, 2.978], [5.994, 8.477, 2.978], [6.008, 9.911, 1.001], [3.996, 5.635, 4.957], [3.996, 7.069, 6.949], [6.004, 8.488, 6.949], [6.008, 9.911, 4.955], [-0.0, 0.053, 8.997], [-0.0, 1.416, 10.919], [1.936, 2.767, 10.919], [1.99, 4.223, 8.947], [-0.0, 0.053, 12.841], [-0.0, 1.41, 14.89], [1.993, 2.823, 14.89], [1.99, 4.223, 12.891], [-0.0, 5.644, 8.935], [-0.0, 7.066, 10.919], [1.997, 8.477, 10.919], [1.984, 9.911, 8.942], [-0.0, 5.644, 12.904], [-0.0, 7.064, 14.89], [1.988, 8.488, 14.89], [1.984, 9.911, 12.897], [3.996, 11.299, 8.936], [3.996, 1.42, 10.919], [6.055, 2.767, 10.919], [6.002, 4.223, 8.947], [3.996, 11.299, 12.902], [3.996, 1.417, 14.89], [5.998, 2.823, 14.89], [6.002, 4.223, 12.891], [3.996, 5.635, 8.94], [3.996, 7.067, 10.919], [5.994, 8.477, 10.919], [6.008, 9.911, 8.942], [3.996, 5.635, 12.899], [3.996, 7.069, 14.89], [6.004, 8.488, 14.89], [6.008, 9.911, 12.897], [0.0, 0.0, 16.882], [0.0, 1.413, 18.88], [1.998, 2.826, 18.88], [1.998, 4.238, 16.882], [0.0, 0.0, 20.879], [0.0, 1.413, 22.877], [1.998, 2.826, 22.877], [1.998, 4.238, 20.879], [0.0, 0.0, 24.876], [0.0, 1.413, 26.874], [1.998, 2.826, 26.874], [1.998, 4.238, 24.876], [0.0, 0.0, 28.872], [0.0, 1.413, 30.871], [1.998, 2.826, 30.871], [1.998, 4.238, 28.872], [0.0, 5.651, 16.882], [0.0, 7.064, 18.88], [1.998, 8.477, 18.88], [1.998, 9.889, 16.882], [0.0, 5.651, 20.879], [0.0, 7.064, 22.877], [1.998, 8.477, 22.877], [1.998, 9.889, 20.879], [0.0, 5.651, 24.876], [0.0, 7.064, 26.874], [1.998, 8.477, 26.874], [1.998, 9.889, 24.876], [0.0, 5.651, 28.872], [0.0, 7.064, 30.871], [1.998, 8.477, 30.871], [1.998, 9.889, 28.872], [3.996, 0.0, 16.882], [3.996, 1.413, 18.88], [5.994, 2.826, 18.88], [5.994, 4.238, 16.882], [3.996, 0.0, 20.879], [3.996, 1.413, 22.877], [5.994, 2.826, 22.877], [5.994, 4.238, 20.879], [3.996, 0.0, 24.876], [3.996, 1.413, 26.874], [5.994, 2.826, 26.874], [5.994, 4.238, 24.876], [3.996, 0.0, 28.872], [3.996, 1.413, 30.871], [5.994, 2.826, 30.871], [5.994, 4.238, 28.872], [3.996, 5.651, 16.882], [3.996, 7.064, 18.88], [5.994, 8.477, 18.88], [5.994, 9.889, 16.882], [3.996, 5.651, 20.879], [3.996, 7.064, 22.877], [5.994, 8.477, 22.877], [5.994, 9.889, 20.879], [3.996, 5.651, 24.876], [3.996, 7.064, 26.874], [5.994, 8.477, 26.874], [5.994, 9.889, 24.876], [3.996, 5.651, 28.872], [3.996, 7.064, 30.871], [5.994, 8.477, 30.871], [5.994, 9.889, 28.872]]}, "superlattice_after_relaxing": {"cell_A": [[7.992, 0.0, 0.0], [0.0, 11.302, 0.0], [0.0, 0.0, 31.87]], "symbols": ["Zn", "S", "Zn", "Se", "Zn", "Se", "Zn", "Se", "Zn", "Se", "Zn", "Se", "Zn", "Se", "Zn", "Se", "Zn", "Se", "Zn", "Se", "Zn", "Se", "Zn", "Se", "Zn", "Se", "Zn", "Se", "Zn", "Se", "Zn", "Se", "Zn", "S", "Zn", "Se", "Zn", "Se", "Zn", "Se", "Zn", "Se", "Zn", "Se", "Zn", "Se", "Zn", "Se", "Zn", "Se", "Zn", "Se", "Zn", "Se", "Zn", "Se", "Zn", "Se", "Zn", "Se", "Zn", "Se", "Zn", "Se", "Ge", "Ge", "Ge", "Ge", "Ge", "Ge", "Ge", "Ge", "Ge", "Ge", "Ge", "Ge", "Ge", "Ge", "Ge", "Ge", "Ge", "Ge", "Ge", "Ge", "Ge", "Ge", "Ge", "Ge", "Ge", "Ge", "Ge", "Ge", "Ge", "Ge", "Ge", "Ge", "Ge", "Ge", "Ge", "Ge", "Ge", "Ge", "Ge", "Ge", "Ge", "Ge", "Ge", "Ge", "Ge", "Ge", "Ge", "Ge", "Ge", "Ge", "Ge", "Ge", "Ge", "Ge", "Ge", "Ge", "Ge", "Ge", "Ge", "Ge", "Ge", "Ge", "Ge", "Ge"], "positions_A": [[-0.001, 0.033, 1.003], [-0.001, 1.262, 3.026], [1.929, 2.6, 2.987], [1.987, 4.119, 1.029], [-0.001, -0.101, 4.928], [-0.001, 1.268, 6.959], [1.992, 2.678, 6.936], [1.987, 4.079, 4.941], [-0.002, 5.612, 0.928], [-0.002, 6.913, 3.012], [1.997, 8.309, 2.984], [1.986, 9.812, 1.026], [-0.001, 5.498, 4.988], [-0.0, 6.925, 6.963], [1.99, 8.343, 6.936], [1.986, 9.765, 4.945], [3.994, 11.274, 0.932], [3.994, 1.271, 3.013], [6.06, 2.6, 2.987], [6.002, 4.119, 1.029], [3.994, 11.154, 4.984], [3.995, 1.275, 6.962], [5.998, 2.678, 6.937], [6.002, 4.079, 4.941], [3.994, 5.598, 0.94], [3.994, 6.911, 3.016], [5.991, 8.309, 2.983], [6.003, 9.812, 1.026], [3.994, 5.483, 4.983], [3.995, 6.924, 6.963], [6.001, 8.343, 6.936], [6.003, 9.765, 4.945], [0.0, -0.097, 8.995], [0.001, 1.27, 10.909], [1.932, 2.62, 10.889], [1.99, 4.082, 8.929], [0.002, -0.106, 12.818], [0.001, 1.323, 14.848], [1.995, 2.803, 14.953], [1.989, 4.068, 12.851], [0.0, 5.501, 8.943], [0.001, 6.926, 10.926], [2.0, 8.333, 10.891], [1.987, 9.768, 8.922], [0.002, 5.479, 12.895], [0.001, 6.972, 14.863], [1.995, 8.46, 14.941], [1.985, 9.765, 12.855], [3.996, 11.157, 8.946], [3.997, 1.281, 10.925], [6.062, 2.62, 10.889], [6.003, 4.082, 8.929], [3.998, 11.139, 12.893], [3.997, 1.323, 14.869], [5.999, 2.803, 14.953], [6.006, 4.068, 12.851], [3.996, 5.488, 8.948], [3.997, 6.924, 10.924], [5.994, 8.333, 10.891], [6.005, 9.768, 8.922], [3.998, 5.461, 12.882], [3.997, 6.97, 14.847], [6.0, 8.46, 14.941], [6.01, 9.765, 12.855], [0.001, 0.026, 16.977], [0.001, 1.587, 18.873], [1.999, 2.998, 18.896], [2.0, 4.288, 16.826], [0.001, 0.151, 20.868], [0.0, 1.564, 22.87], [1.998, 2.976, 22.894], [1.998, 4.388, 20.9], [0.0, 0.153, 24.87], [-0.0, 1.56, 26.871], [1.998, 2.974, 26.89], [1.997, 4.388, 24.89], [-0.001, 0.161, 28.876], [-0.001, 1.458, 30.944], [1.996, 2.85, 30.763], [1.999, 4.414, 28.877], [0.001, 5.682, 16.989], [0.001, 7.239, 18.881], [1.998, 8.65, 18.898], [2.001, 9.934, 16.824], [0.001, 5.801, 20.869], [0.0, 7.215, 22.867], [1.998, 8.628, 22.895], [1.998, 10.041, 20.901], [0.0, 5.801, 24.862], [-0.0, 7.213, 26.855], [1.997, 8.624, 26.886], [1.998, 10.042, 24.89], [-0.001, 5.823, 28.858], [-0.001, 7.106, 30.931], [1.995, 8.505, 30.777], [1.999, 10.056, 28.878], [3.997, 0.029, 16.988], [3.997, 1.587, 18.88], [5.994, 2.998, 18.896], [5.994, 4.288, 16.826], [3.996, 0.15, 20.87], [3.996, 1.564, 22.867], [5.994, 2.976, 22.894], [5.995, 4.388, 20.9], [3.996, 0.151, 24.862], [3.996, 1.561, 26.856], [5.993, 2.974, 26.89], [5.994, 4.388, 24.89], [3.995, 0.167, 28.857], [3.995, 1.455, 30.926], [5.993, 2.85, 30.763], [5.992, 4.414, 28.877], [3.997, 5.687, 16.982], [3.997, 7.24, 18.878], [5.995, 8.65, 18.898], [5.993, 9.934, 16.824], [3.996, 5.801, 20.868], [3.996, 7.215, 22.868], [5.994, 8.628, 22.895], [5.995, 10.041, 20.901], [3.996, 5.8, 24.864], [3.996, 7.213, 26.858], [5.994, 8.624, 26.886], [5.994, 10.042, 24.89], [3.995, 5.828, 28.865], [3.995, 7.104, 30.946], [5.995, 8.505, 30.777], [5.991, 10.056, 28.878]]}, "run_times": ["r²SCAN+rVV10 relaxation of a strained layer in VASP, 2 runs (4 to 32 atoms): 121 to 1,728 s each on 16 vCPUs (AMD EPYC, Intel Xeon).", "r²SCAN and HSE06 levels of a strained layer in VASP, 2 runs (4 to 32 atoms): 413 to 1,974 s each on 16 vCPUs (AMD EPYC).", "r²SCAN levels of a strained layer, without and with spin–orbit coupling, in VASP, 2 runs (4 to 32 atoms): 45 to 596 s each on 16 vCPUs (AMD EPYC, Intel Xeon).", "r²SCAN relaxation of the superlattice in VASP, 2 runs (128 atoms): 2,084 to 4,635 s each on 60 vCPUs (Intel Xeon)."]}